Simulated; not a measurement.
{"formula": "YAgF4", "space_group": "I4_1md", "property": "effective masses", "method": {"name": "r²SCAN without spin–orbit coupling or phonons, as the bare bands' conductivity masses, averaged over each edge's carriers at 300 K", "program": "The DFT code and BoltzTraP2 26.3.1", "known_error": "We have no test on bands as narrow as its holes', whose masses depend strongly on the functional, and whose real carriers often hop as small polarons, while in our tests the electrons' masses of 12 semiconductors were 8% off HSE06's."}, "notes": ["A carrier's mass is the harmonic mean over directions.", "The distance to the next band is the least at one k-point, among the states within 0.1 eV of the edge.", "Coordinates of k are in the reciprocal axes of the conventional cell.", "The remaining notes are on the crystal's structure and ground state.", "r²SCAN puts Cu's and Ag's filled d levels too high, so such a compound's gap is typically 1 to 2 eV too narrow, and can close."], "caution": "The crystal's structure or ground state is in some doubt; see the notes after the results.", "structure": {"cell": {"a": 7.39, "c": 7.483}, "sites": [["Ag", "4a", 0, 0, 0], ["Y", "4a", 0, 0, 0.4875], ["F", "8b", 0, 0.1977, 0.2816], ["F", "8b", 0, 0.2017, 0.709]], "relaxed_in": "r²SCAN", "starting_structure": "a calculated one from the Alexandria database"}, "values": {"electron_mass_mₑ": 0.65, "electron_masses_by_direction_mₑ": {"in the ab plane": 0.65, "along c": 0.66}, "electron_density_of_states_mass_mₑ": 0.64, "effective_density_of_conduction_states_at_300_K_per_cm3": 1.3e+19, "conduction_bottom_at": "Γ", "distance_to_the_next_conduction_band_eV": 2.69, "hole_mass_mₑ": 14, "hole_masses_by_direction_mₑ": {"in the ab plane": 15, "along c": 11}, "hole_density_of_states_mass_mₑ": 16, "effective_density_of_valence_states_at_300_K_per_cm3": 1.6e+21, "valence_top_at": "near k = (0, 0, 0.22)", "distance_to_the_next_valence_band_eV": 0.0}, "ground_state": {"method": "r²SCAN", "program": "dft", "energy_above_hull_meV_per_atom": 135, "magnetic_order": "none"}, "notes_on_the_results": {"notes": ["The valence band comes within 0.02 eV of its top at Γ too.", "The remaining notes are on the crystal's structure and ground state.", "The crystal lies 135 meV per atom above another structure of this formula, one built by analogy with a form of KGdF₄, in space group Pnma."]}, "run_times": {"this_property": ["r²SCAN single point with band energies, 3 runs (12 atoms, 45 k-points): from 10 s (bands at 1 k-point) to 24 s (bands at 67 k-points) on 4 vCPUs (Intel Xeon), summing to 53 s.", "r²SCAN single point with band energies, 3 runs (12 atoms, 45 k-points): from 11 s to 41 s (both of those: bands at 320 k-points) on 16 vCPUs, summing to 67 s.", "BoltzTraP2, band interpolation and Boltzmann transport (12 atoms, 3 bands, 227 irreducible k-points): 4 s on 4 vCPUs (AMD EPYC).", "Together these used 22 vCPU-minutes."]}}